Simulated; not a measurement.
{"fragment": "CH3N", "formula": "CH3N", "face": "TiSi(210)", "about": "Part of a network of reactions for the thermal atomic layer deposition of TiSi on itself. The slab was cut from the crystal at rev-vdW-DF2's lattice (a = 6.520, b = 3.632, c = 4.994 Å), and is 8.2 Å thick, with its lowest 56% of atoms held and Si outermost. In rev-vdW-DF2 it had the lowest surface energy of 38 endings of 9 low-index faces that aren't polar, each in its smallest cell, at chemical potentials midway between those of the film's equilibria with its two neighbouring solids. In rev-vdW-DF2's tests of this slab with Cl, CO and an adatom, a finer k-mesh than the energies' moved an energy of adsorption by up to 0.005 eV (0.3%), a wider cell (where the site was the same) by 0.006 eV (0.4%), and more held layers by 0.03 eV (1.6%), where the percentages are of those energies' mean size.", "method": "Plane-wave PAW DFT. rev-vdW-DF2 made the structures and vibrations, from starts that learned potentials proposed, and r²SCAN+rVV10, optB88-vdW and RPBE are single points on those structures. optB88-vdW is close kin to rev-vdW-DF2, so their agreement shows little, and RPBE has no dispersion, so it binds large fragments too weakly. A star marks what is adsorbed. Each fragment is alone in its cell on a clean face, where a film that grows is crowded and rough. Energies are electronic, with no zero-point energy unless they say so. The slab is Ti32Si32, with its lowest 36 atoms held, in a cell of 0.97 nm² by 25 Å, with a dipole correction. Its k-mesh is 2×2 shifted for structures and 3×3 shifted for energies, which are extrapolated from a Gaussian smearing of 0.2 eV. Each energy had a search for lower electronic states. rev-vdW-DF2's also tested for a magnet, and the other methods have spin only where it found one. Free molecules and solids were relaxed in rev-vdW-DF2 too, in cells and meshes of their own, and each method has one cutoff for them and the slab. Atoms count as bonded within 1.22 times the sum of their covalent radii plus 0.1 Å, and hollows of different stacking aren't told apart. Wavenumbers are with the slab held still, so by the reduced mass the stretch of a bond to one of its atoms is too low, by up to about half where that atom is much the lighter.", "search": "The learned potential PET-MAD relaxed 40 starts, which were made by docking it at random sites. It then tried 16 changes to the lowest. Another learned potential relaxed 96 more starts. DFT relaxed 3 of the proposed structures.", "known_errors": ["Against 9 binding energies of H, O and small molecules on Ru, Rh and Ir, derived from measurements, the mean absolute error was 0.33 eV (29% of the mean size) in rev-vdW-DF2, 0.49 (43%) in r²SCAN+rVV10, 0.33 (29%) in optB88-vdW and 0.29 (25%) in RPBE. In rev-vdW-DF2, all of them were too strong. RPBE's error is mostly that of NH₃ and two alkanes, which it binds too weakly or not at all. In rev-vdW-DF2, 7 differences between them of over 0.2 eV (0.61 on average) were 25% off, and 100% had the right sign. So rev-vdW-DF2 missed our pass mark (0.2 eV and 25%, with differences under 50% off and 85% right in sign). Trends between faces are barely tested. No measured case had a halogen, a precursor or a large ligand, or was on Mo or a compound.", "A random 75 early fragments were searched again, about three times as hard and from another seed. In rev-vdW-DF2 that found a state over 0.1 eV lower (3% of a mean formation energy) in 6 of them, by at most 0.8 eV. The larger ones among them had had about 50 to 65 starts on PET-MAD, where later ones have 112."], "first_starts_that_became_something_else_on_PET-MAD": {"CH2N* + H*": 1}, "formation_energy_eV": {"reaction": "CH4(g) + NH3(g) → CH3N* + 2 H2(g)", "rev-vdW-DF2": -0.13, "r²SCAN+rVV10": 0.01, "optB88-vdW": -0.21, "RPBE": 0.71, "range": "0.92 eV, 347% of their mean size (0.22 eV without RPBE)", "signs": "differ, but only by RPBE's"}, "in_rev-vdW-DF2": {"bonded": "N to 1 Si and 2 Ti", "bonds_to_the_slab_Å": {"N5–Si(s)": [1.79], "N5–Ti(s)": [2.05, 2.14]}, "own_bonds_Å": {"C1–H2": 1.1, "C1–H3": 1.1, "C1–H4": 1.1, "C1–N5": 1.47}, "bader_charge_e": -1.29, "bader_charges_e": {"C1": 0.32, "H2": 0.01, "H3": 0.01, "H4": 0.01, "N5": -1.64}, "work_function_eV": {"clean": 4.59, "with_it": 4.25}, "d_band_centre_of_the_bonded_atoms_when_clean_eV": 1.05, "largest_move_of_a_slab_atom_Å": 0.19, "wavenumbers_cm-1": "112 146 157 291 375 470 1045 1086 1096 1393 1429 1438 2899 2960 2972", "poses_and_their_eV_above_it_on_the_structures_mesh": [["N to 1 Si and 2 Ti", 0.0], ["C to 1 Ti; H to 1 Ti; N to 1 Si and 2 Ti", 0.05], ["N to 1 Si and 2 Ti", 0.19]], "structure_Å": "C1 0.00 0.00 2.16; H2 1.05 -0.01 2.48; H3 -0.55 0.71 2.80; H4 -0.41 -1.01 2.31; N5 -0.11 0.37 0.74; Ti(s) 0.93 -0.72 -0.78; Ti(s) -1.83 0.49 -0.37; Si(s) 0.32 1.96 0.04"}, "run_times": ["a search for a fragment's poses with the learned potential PET-MAD (69 atoms): 104 s on 16 vCPUs (AMD EPYC).", "relaxations with a learned potential, and not DFT (69 atoms): 17 s on one shared H100.", "rev-vdW-DF2 relaxation of a slab, 4 runs (64 to 69 atoms): 52 to 91 s each on 16 vCPUs (AMD EPYC, Intel Xeon).", "rev-vdW-DF2 single point on a slab, with a search for lower electronic states, 4 runs (64 to 69 atoms): 60 to 227 s each on 16 vCPUs (AMD EPYC, Intel Xeon).", "r²SCAN+rVV10 single point on a slab, with a search for lower electronic states, 2 runs (64 to 69 atoms): 308 to 346 s each on 16 vCPUs (Intel Xeon).", "optB88-vdW single point on a slab, with a search for lower electronic states, 2 runs (64 to 69 atoms): 31 to 72 s each on 16 vCPUs (AMD EPYC, Intel Xeon).", "RPBE single point on a slab, with a search for lower electronic states, 2 runs (64 to 69 atoms): 32 to 55 s each on 16 vCPUs (Intel Xeon).", "rev-vdW-DF2 force constants of an adsorbate by finite differences in the DFT code (69 atoms): 1,004 s on 16 vCPUs (Intel Xeon)."]}